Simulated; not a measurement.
{"formula": "YScW2N6", "space_group": "C2/c", "property": "orbital make-up of the electronic states", "method": {"name": "r²SCAN, with Löwdin's projections of the states", "program": "our DFT code", "known_error": "In our tests on 61 crystals, our DFT code and VASP agreed within 0.05 eV on a centre and 1 point on a share nine times in ten, but another choice of orbitals often changes a share by 10 to 60% of itself, and typically moves a centre by 0.1 eV, or by 0.3 for an early metal's d and 0.7 for a metal's p."}, "notes": ["Our DFT code projects the states on free atoms' orbitals, made orthogonal by Löwdin's method, and our own script averages over energy, so counts and shares are approximate.", "A shell's centre is the mean energy of the middle 80% of its filled states, over all its element's atoms, and its marks are the means around their 10% and 90% points. Its count includes its share of the bonds, so a formally empty shell has one too.", "What a shell has below the lowest energy that is counted, as in the 2s bands of N, O and F, is left out, so its count can be short.", "Energies are from the valence-band top, and states are counted down to −12 eV. A shell may have gaps between its marks, so its centre is a mean and needn't be a level. Weight in a distant band can pull a mark far out, and the centre too.", "The shares of the highest filled and the lowest empty state are means over any states that are degenerate with them. Those within 0.3 eV can differ, since a flatter band nearby can outweigh that state.", "The rest of the states lies in shells that aren't named, such as most elements' outer s, or in no orbital, as between the atoms. Most metals' empty p shells aren't projected on, so their neighbours' counts and shares take in part of that weight.", "The d shells of Y and Sc are wide enough to take in part of the neighbours' states, so their weight in the filled states can be too high.", "These states are calculated without spin–orbit coupling, which would split W 5d.", "The remaining notes are on the crystal's structure and ground state.", "The gap in r²SCAN is typically 20 to 30% too narrow, by our tests."], "structure": {"cell": {"a": 11.277, "b": 9.448, "c": 6.204, "beta": 114.81}, "sites": [["Y", "4e", 0, 0.0959, 0.25], ["Sc", "4e", 0, 0.7289, 0.25], ["W", "8f", 0.2064, 0.4146, 0.187], ["N", "8f", 0.1131, 0.1084, 0.6708], ["N", "8f", 0.1223, 0.2504, 0.1483], ["N", "8f", 0.145, 0.462, 0.8657]], "relaxed_in": "r²SCAN", "starting_structure": "a calculated one from the Alexandria database"}, "values": {"filled_shells": {"Y 4d": {"electrons_per_atom": 1.3, "centre_eV": -2.61, "lower_mark_eV": -4.1, "upper_mark_eV": -0.9}, "Sc 3d": {"electrons_per_atom": 1.3, "centre_eV": -2.32, "lower_mark_eV": -4.2, "upper_mark_eV": -0.8}, "W 5d": {"electrons_per_atom": 3.5, "centre_eV": -3.73, "lower_mark_eV": -4.9, "upper_mark_eV": -2.0}, "N 2p": {"electrons_per_atom": 4.1, "centre_eV": -2.44, "lower_mark_eV": -4.6, "upper_mark_eV": -0.6}}, "shares_within_0.3_eV_of_the_valence_band_top_percent": {"N 2p": 92, "W 5d": 2, "Sc 3d": 2, "Y 4d": 1, "the rest": 3}, "shares_within_0.3_eV_of_the_conduction_band_bottom_percent": {"W 5d": 50, "Sc 3d": 19, "N 2p": 14, "Y 4d": 12, "the rest": 6}, "shares_of_the_highest_filled_state_percent": {"N 2p": 96, "W 5d": 1, "Sc 3d": 1, "the rest": 3}, "shares_of_the_lowest_empty_state_percent": {"W 5d": 52, "Sc 3d": 22, "N 2p": 10, "Y 4d": 9, "the rest": 6}}, "ground_state": {"method": "r²SCAN", "program": "our DFT code", "energy_above_hull_meV_per_atom": 35, "magnetic_order": "none"}, "run_times": {"this_property": ["Our DFT code, r²SCAN single point with density of states (20 atoms, 80 k-points, 640-point k-mesh for the density of states): 44 s on 16 vCPUs (AMD EPYC)."]}}